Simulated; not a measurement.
{"formula": "Rb(H2SeO3)(HSeO3)", "space_group": "P2_12_12_1", "property": "the gap in a hybrid whose share of exact exchange follows the crystal's screening", "method": {"name": "a dielectric-dependent hybrid, starting from the crystal as relaxed in r²SCAN", "program": "dft", "run_in": "DD-r²SCANH with spin–orbit coupling", "in_general": "DD-r²SCANH is r²SCAN with a share 1/ε∞ of exact exchange at every range. Elements beyond Ni bring spin–orbit coupling, except beside some lanthanides. Zero-point motion, narrowing wide gaps by up to 1 eV, is omitted. Allowing for both, over 39 solids (Riemelmoser et al., 2026, Nat. Commun. 17, 8323) its mean error was 0.1 eV for gaps under 4.5 eV and 0.4 above. HSE06 rivals it only below 2 eV. The DFT code gives the permittivity and the levels, and our own scripts find the band edges among them.", "caveats": ["This hybrid has no fitted number, but its authors chose r²SCAN as its base by agreement with measured band gaps, and this crystal may have been among those compared."]}, "notes": ["The DFT code calculated the crystal as relaxed in r²SCAN, with no atom moved, in the dielectric-dependent hybrid DD-r²SCANH, which here is r²SCAN with 37.0% exact exchange at every range."], "structure": {"cell": {"a": 5.941, "b": 6.268, "c": 17.84}, "sites": [["Rb", "4a", 0.016, 0.0224, 0.3341], ["H", "4a", 0.0269, 0.2485, 0.7174], ["H", "4a", 0.1502, 0.0416, 0.1375], ["H", "4a", 0.2275, 0.7041, 0.5158], ["Se", "4a", 0.0215, 0.9171, 0.9945], ["Se", "4a", 0.0378, 0.4476, 0.8557], ["O", "4a", 0.0276, 0.4461, 0.4129], ["O", "4a", 0.055, 0.72, 0.8311], ["O", "4a", 0.1742, 0.3234, 0.7879], ["O", "4a", 0.2053, 0.5654, 0.5444], ["O", "4a", 0.2389, 0.9025, 0.6773], ["O", "4a", 0.2437, 0.0721, 0.9769]], "relaxed_in": "r²SCAN", "starting_structure": "a measured one from the Crystallography Open Database"}, "values": {"band_gap_by_DD-r²SCANH_in_eV": 7.61, "excess_of_the_least_direct_gap_over_the_band_gap_by_DD-r²SCANH_in_eV": 0.1, "electronic_permittivity_by_r²SCAN": 2.7}, "notes_on_the_results": {"notes": ["That share is the inverse of the electronic permittivity, which by perturbation theory in r²SCAN is 2.70, the mean of the principal values 2.65, 2.66 and 2.80.", "Band gap in DD-r²SCANH, with spin–orbit coupling: 7.61 eV, indirect, from the zone-boundary point k = (0, 0.5, 0) to Γ. The least direct gap is 7.72 eV, at a point near k = (0, 0.44, 0). Without the coupling the band gap is 7.62 eV. The change that the coupling makes was found on a coarser k-mesh. Here k is in the reciprocal axes of the conventional cell."]}, "run_times": {"this_calculation": ["r²SCAN DFPT permittivity and Born charges with their ground state (48 atoms, 18 k-points, further k-points of its own for the field's response): 78 s on 16 vCPUs (Intel Xeon).", "r²SCAN-based global hybrid single point with band energies (48 atoms, 12 k-points, bands at 7 k-points): 4.0 min on 32 vCPUs (AMD EPYC).", "r²SCAN-based global hybrid single point with band energies (48 atoms, 9 k-points, bands at 8 k-points): 13 min on 16 vCPUs (Intel Xeon).", "r²SCAN+SOC single point with band energies (48 atoms, 12 k-points, with a search for the band edges over many further k-points): 98 s on 16 vCPUs (Intel Xeon).", "r²SCAN-based global hybrid+SOC single point with band energies (48 atoms, 9 k-points, bands at 4 k-points): 4.2 h on 8 vCPUs (Intel Xeon).", "Together these used 40 vCPU-hours."]}}